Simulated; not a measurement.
{"formula": "Sr4Zr3TiO12", "space_group": "P-1", "property": "relaxed structure and formation energy", "method": {"name": "r²SCAN", "program": "dft", "known_error": "On oxides and halides in our tests, it missed measured formation enthalpies by 0.07 eV per atom and volumes by 1% on average. Its competing phases and elements may have used any of our builds. Put on one zero, their energies agreed within 0.13 meV per atom in nine of ten, but about one magnetic run in fifty ended in another state."}, "notes": ["A learned potential took the relaxation's first steps, and DFT finished it. No distortion of lower symmetry was looked for, except any that an order of spins or orbitals brings, so the crystal may be unstable against one.", "The hull is built from a list of measured and predicted phases of these elements, in the same method. Most of those were relaxed by a learned potential and then loosely by DFT, which in a few left the potential's cell as it was.", "In our tests the cohesive energies of 22 transition metals missed by 0.4 eV per atom on average, and a compound carries its elements' errors in proportion.", "A label such as Sr1 counts that element's sites, in the structure's order.", "Our list of phases has no other structure of this formula, so none was compared.", "The relaxed crystal is itself among the listed phases, one from the Materials Project.", "In a wide-gap oxide of Ti, V, Nb, Ta, Mo or W, the gap in r²SCAN is typically 0 to 15% below the measured edge of absorption, by our tests."], "caution": "Some of these results are doubtful; see the notes after them.", "values": {"formation_energy_eV_per_atom": -3.543, "energy_above_hull_meV_per_atom": 14, "cohesive_energy_eV_per_atom": 6.69, "band_gap_eV": 3.12, "density_g_per_cm3": 5.35, "volume_Å3_per_atom": 13.4, "magnetic_order": "none", "dimensions_of_bonding": 3, "is_polar": false, "nearest_neighbours_Å": {"Ti–O": 1.99, "Zr–O": 2.06, "Sr–O": 2.51}, "neighbours": {"Sr1 and Sr2": "11 O at 2.51 to 3.23 Å [1 more O at 3.44 to 3.46 Å]", "Zr1, Zr2 and Zr3": "6 O at 2.06 to 2.14 Å [ZrO₆ octahedron]", "Ti": "6 O at 1.99 Å [TiO₆ octahedron]", "O1": "2 Zr at 2.06 and 2.08 Å (159° apart) and 3 Sr (1 at 2.53, 1 at 2.70 and 1 at 3.09 Å)", "O2": "2 Zr at 2.08 and 2.09 Å (154° apart) and 3 Sr (1 at 2.51, 1 at 2.85 and 1 at 2.95 Å)", "O3 and O4": "1 Ti at 1.99 Å, 1 Zr at 2.11 Å (Ti–O–Zr 164 to 165°) and 4 Sr at 2.61 to 3.17 Å", "O5": "2 Zr at 2.08 Å (154° apart) and 3 Sr (1 at 2.53, 1 at 2.82 and 1 at 2.98 Å)", "O6": "1 Ti at 1.99 Å, 1 Zr at 2.14 Å (Ti–O–Zr 161°) and 3 Sr (1 at 2.56, 1 at 2.72 and 1 at 3.07 Å)"}, "shortest_distances_of_other_pairs_Å": {"Sr–Ti": 3.38, "Sr–Zr": 3.39, "Sr–Sr": 3.94}, "lowest_mixture_of_other_formulas": [{"formula": "SrZrO3", "space_group": "Pnma", "share_of_atoms": 0.75, "formation_energy_eV_per_atom": -3.592, "structure_is_from": "the Materials Project"}, {"formula": "SrTiO3", "space_group": "I4/mcm", "share_of_atoms": 0.25, "formation_energy_eV_per_atom": -3.454, "structure_is_from": "the Materials Project"}], "energy_above_that_mixture_meV_per_atom": 14}, "structure": {"cell": {"a": 5.736, "b": 5.742, "c": 8.138, "alpha": 89.94, "beta": 89.97, "gamma": 89.94}, "sites": [["Sr", "2i", 0.0022, 0.4805, 0.7416], ["Sr", "2i", 0.4975, 0.9778, 0.7421], ["Zr", "1a", 0, 0, 0], ["Zr", "1b", 0, 0, 0.5], ["Zr", "1e", 0.5, 0.5, 0], ["Ti", "1h", 0.5, 0.5, 0.5], ["O", "2i", 0.0636, 0.9849, 0.2511], ["O", "2i", 0.2023, 0.7017, 0.9663], ["O", "2i", 0.2417, 0.7264, 0.5309], ["O", "2i", 0.2735, 0.241, 0.5287], ["O", "2i", 0.2985, 0.2022, 0.9694], ["O", "2i", 0.4424, 0.4916, 0.2592]], "relaxed_in": "r²SCAN", "before_relaxation": {"source": "a calculated one from the Materials Project", "space_group": "P-1", "cell": {"a": 5.796, "b": 5.825, "c": 8.207, "alpha": 90, "beta": 89.97, "gamma": 89.98}, "sites": [["Sr", "2i", 0.0072, 0.4772, 0.7419], ["Sr", "2i", 0.4938, 0.9732, 0.7417], ["Zr", "1a", 0, 0, 0], ["Zr", "1b", 0, 0, 0.5], ["Zr", "1e", 0.5, 0.5, 0], ["Ti", "1h", 0.5, 0.5, 0.5], ["O", "2i", 0.0736, 0.9849, 0.2511], ["O", "2i", 0.2118, 0.7115, 0.9587], ["O", "2i", 0.2374, 0.7217, 0.5336], ["O", "2i", 0.2783, 0.2366, 0.5332], ["O", "2i", 0.2884, 0.2123, 0.9597], ["O", "2i", 0.4342, 0.4873, 0.26]]}}, "notes_on_the_results": {"notes": ["Through its 11 O, each Sr shares faces with 5 Sr, 4 Zr and 2 Ti, edges with 1 Sr and 2 Zr, and corners with 10 Sr. Through its 6 O, Zr1 shares faces with 4 Sr, edges with 4 Sr, and corners with 6 Zr (Zr–O–Zr 154 to 159°). Through its 6 O, Zr2 shares faces with 8 Sr, and corners with 2 Zr (Zr–O–Zr 159°) and 4 Ti. Through its 6 O, Zr3 shares faces with 4 Sr, edges with 4 Sr, and corners with 4 Zr (Zr–O–Zr 154°) and 2 Ti. Through its 6 O, Ti shares faces with 8 Sr, and corners with 6 Zr.", "The formation energy is relative to fcc Sr (ferromagnetic in r²SCAN, unlike the real metal; the moments lower that metal by about 8 meV per Sr atom), ω-Zr (lower in r²SCAN than its usual form), ω-Ti (lower in r²SCAN than its usual form) and O₂ molecules.", "No moments survive from a start with parallel spins.", "Whether the band gap is direct is left open, since the calculated cell is nearly 2 copies of a smaller one, whose bands it folds together."]}, "run_times": {"relaxation_and_ground_state": ["The learned potential PET-MAD, first guess at the structure, which DFT may not use (20 atoms): 9 s on 4 vCPUs (Intel Xeon).", "r²SCAN single point (20 atoms, 36 k-points, spin-polarised): 12 s on 4 vCPUs (AMD EPYC 9R45).", "r²SCAN single point (20 atoms, 150 k-points): 12 s on 16 vCPUs (Intel Xeon).", "r²SCAN relaxation (20 atoms, 36 k-points, 5 steps): 7 s on 16 vCPUs (AMD EPYC).", "r²SCAN single point with band energies (20 atoms, 36 k-points, bands at 130 k-points): 13 s on 16 vCPUs (AMD EPYC).", "r²SCAN single point with band energies (20 atoms, 36 k-points, bands at 7 k-points): 13 s on 4 vCPUs (Intel Xeon 6975P-C).", "Together these used 11 vCPU-minutes."]}}